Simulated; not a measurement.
{"formula": "CuMgInTe3", "space_group": "Cm", "property": "lattice thermal conductivity", "of": {"temperature_K": 600}, "method": {"name": "the phonons' Boltzmann equation with three-phonon, four-phonon and isotope scattering, and wave-like tunnelling between branches, on forces from r²SCAN+rVV10", "program": "The DFT code, phono3py 4.13 and FourPhonon 1.3, with our own scripts for the force constants", "known_error": "In our tests near 300 K, some in PBEsol, crystals that were too anharmonic for this method or had imaginary modes came out at 0.3 to 4 times the measured value."}, "notes": ["The crystal is taken as perfectly ordered, and any mixing of its elements on one kind of site, as in a solid solution, would usually lower the conductivity, and greatly if their masses differ widely.", "An element's sites are numbered in the order in which the structure lists them.", "Wavevectors q are in the reciprocal axes of the conventional cell.", "The values leave out spin–orbit coupling.", "The remaining notes are on the crystal's structure and ground state.", "r²SCAN+rVV10 puts Cu's and Ag's filled d levels too high, so such a compound's gap is typically 0.6 to 1.1 eV too narrow, and can close.", "With spin–orbit coupling a gap in r²SCAN+rVV10 is usually too narrow, so it needn't be nearer the real one than the gap without."], "caution": "Some of these results are doubtful; see the notes after them.", "structure": {"cell": {"a": 14.748, "b": 4.443, "c": 6.277, "beta": 115.18}, "sites": [["Cu", "2a", 0, 0, 0], ["Mg", "2a", 0.3384, 0, 0.3245], ["In", "2a", 0.6631, 0, 0.6373], ["Te", "2a", 0.1572, 0, 0.9131], ["Te", "2a", 0.4985, 0, 0.2042], ["Te", "2a", 0.8448, 0, 0.5957]], "relaxed_in": "r²SCAN+rVV10", "starting_structure": "a calculated one, made by putting other elements into a structure from the Materials Project or the Crystallography Open Database and relaxing it with the learned potential PET-OMat"}, "values": {"conductivity_W_per_m_K": null}, "ground_state": {"method": "r²SCAN+rVV10", "program": "dft", "energy_above_hull_meV_per_atom": 27, "magnetic_order": "none"}, "notes_on_the_results": {"notes": ["The conductivity isn't settled, since in displacements as large as thermal motion's at 600 K the cubic forces are 31.7% of the harmonic ones, and we trust force constants of the lattice at rest only up to 30%. Its phonons' widths are on average 4.3% of their frequencies. The fitted force constants give no imaginary phonon.", "The solution itself came to 2.63 W/(m K), as a mean over directions. That and the figures below may be far off, and count as no values. In our tests, crystals that were too anharmonic mostly came out at 0.4 to 0.9 times their measured conductivities, but CuI at 4 times. The force constants were fitted to the forces in 244 randomly displaced supercells, with Born charges found by perturbation theory with r²SCAN.", "By direction, the solution came to 2.46 W/(m K) along a, 3.00 along b and 2.40 along c, and its principal values are 2.39, 2.52 and 3.00. The lowest lies 15° from c.", "The heat capacity is 1.32 MJ/(m³ K). In displacements as large as classical thermal motion's, the cubic forces are 32% of the harmonic ones. The strongest bonds set that figure, which says little of a loosely held atom. Over all the modes, most of which carry little heat, the phonons' widths are on average 4.3% of their frequencies, and would be 1.4% without four-phonon scattering. Four-phonon collisions make 30% of the scattering of those that carry the heat.", "Half of the heat is carried by phonons below 28 cm⁻¹, and nine tenths below 64, in a spectrum that reaches 278 and whose widest gap runs from 186 to 239. Half is carried by free paths of over 53 nm, in modes that hold 0.82% of the heat capacity. Half is carried by phonons that are faster than 1.8 km/s, and half by those that live longer than 26 ps. These medians follow whichever modes still carry the heat, so more scattering can raise them.", "By frequency, in steps of 10 cm⁻¹ from zero, the shares of the heat are 9, 25, 19, 20, 10, 6, 3, 2 and 2%, with 4% above 90. By branch, counted from the lowest at each wavevector, the first 6 carry 29, 31, 21, 4, 4 and 2%, and the other 12 together 9%.", "These are the 8 modes with the largest shares of the heat on this mesh of 2,210 wavevectors, each with its number of equivalent wavevectors, its frequency, speed and lifetime, and their joint share: branch 3 at q = (0, 1/17, 0), ×2, 17 cm⁻¹, 3.7 km/s, 91 ps, 1.7%; branch 3 at q = (0, 1/17, 1/13), ×4, 24 cm⁻¹, 3.7 km/s, 52 ps, 1.7%; branch 3 at q = (0, 0, 1/13), ×2, 17 cm⁻¹, 3.7 km/s, 88 ps, 1.7%; branch 3 at q = (1/5, 0, 0), ×2, 18 cm⁻¹, 3.6 km/s, 81 ps, 1.6%; branch 1 at q = (0, 0, 1/13), ×2, 8 cm⁻¹, 2.1 km/s, 250 ps, 1.6%; branch 2 at q = (0, 1/17, 1/13), ×4, 12 cm⁻¹, 2.2 km/s, 120 ps, 1.4%; branch 3 at q = (1/5, 0, −1/13), ×2, 19 cm⁻¹, 3.8 km/s, 64 ps, 1.4%; branch 1 at q = (1/5, 0, −1/13), ×2, 8 cm⁻¹, 1.7 km/s, 300 ps, 1.3%. The modes nearest Γ also stand for the longer waves that the mesh misses, so their shares, and those of the lowest frequencies, depend on the mesh. The four-phonon rates are sampled at random, so the lifetime and share of a mode that is scattered mostly that way can be far off.", "It would be 51% higher without four-phonon scattering, 1% higher with one isotope of each element, and 1% lower by relaxation times, which treat every collision as resisting the flow. Tunnelling between modes gives 3% of it, or 0.08 W/(m K), which is left out of the shares of the heat above. Our own correction for the longest sound waves, which phono3py's mesh samples poorly, gives 11% of the conductivity. In grains of 100 nm, whose walls scatter every phonon, it is 1.61 W/(m K), or 61% as much. Of the heat in those grains, tunnelling aside, half is carried below 36 cm⁻¹ and nine tenths below 76, and the lowest three branches carry 70%. With the bulk crystal's tunnelling, the conductivity within such a grain is 1.43 W/(m K) along a, 2.00 along b and 1.36 along c. Tunnelling isn't calculated again for the mean values without four-phonon scattering, with one isotope of each element and in grains, but is held at 0.08 W/(m K).", "By the fitted force constants, the lowest optical mode at Γ is 44 cm⁻¹, moving the atoms mostly along b, with 60% of its kinetic energy on Te (40% on Te2 and 13% on Te3), 27% on Cu and 10% on In; and the lowest mode of the waves that double the cell, at the zone-boundary point q = (1, 0, 0), is 27 cm⁻¹, moving the atoms mostly along b, with 58% of its kinetic energy on Te (28% on Te2 and 27% on Te1), 26% on In and 16% on Cu. Under 40 cm⁻¹ the fit can be off by tens of cm⁻¹, and can hide a weak instability.", "At 600 K its phonons are strongly damped. Heat then also shifts their frequencies, which is left out, and can change the value by a third or more.", "A separate calculation of its harmonic spectrum, by frozen waves, found no imaginary mode at its own wavevectors."]}, "run_times": {"this_property": ["Drawing of randomly displaced supercells: 1 s on 4 vCPUs (AMD EPYC).", "r²SCAN+rVV10 single point, 172 runs: from 7 s (24 atoms, 12 k-points) to 25 s (30 atoms, 24 k-points) on 16 vCPUs (AMD EPYC), summing to 35 min.", "r²SCAN+rVV10 single point, 76 runs: from 15 s (18 atoms, 12 k-points) to 26 s (24 atoms, 9 k-points) on 4 vCPUs (AMD EPYC), summing to 25 min.", "r²SCAN DFPT permittivity and Born charges with their ground state (6 atoms, 135 k-points, further k-points of its own for the field's response): 55 s on 16 vCPUs (AMD EPYC).", "phono3py and FourPhonon, phonon Boltzmann transport with three-phonon scattering and randomly sampled four-phonon processes, after a fit of force constants to given forces (6 atoms, 2,210 three-phonon q-points): 5.2 min on 16 vCPUs (Intel Xeon).", "Together these used 13 vCPU-hours."]}}